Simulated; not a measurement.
{"property": "formation energy and charge levels of a defect in a 2D semiconductor or insulator", "host": "monolayer SnO (litharge type)", "formula": "SnO", "defect": "Cl on a site of O", "symbol": "Cl_O", "series": ["Atoms on a site of O, in monolayer SnO, with what is put in changing", "Monolayers with Cl on the site of an anion, with the host changing"], "method": "Plane-wave PAW DFT in our DFT code, on a free-standing monolayer that repeats only in its plane, with no symmetry and no vibrations. r²SCAN+rVV10 made 73 rough relaxations in a cell of 64 sites at one k-point, from different sites, remade bonds, random moves and net spins, and from the lowest neutral shapes among 120 relaxations in the learned potential PET-MAD and in another. r²SCAN+rVV10 relaxed the lowest few at each charge in the main cell of 100 sites at Γ, and HSE06, which has no dispersion here, relaxed the lowest few of those, and each charge's shape at the next. r²SCAN+rVV10 also tried HSE06's lowest. rev-vdW-DF2 relaxed only r²SCAN+rVV10's lowest, or failing that HSE06's. Each of these three functionals has its own lattice, which is held. Forces were brought under 0.025 eV/Å. The charges from −2 to +2 were tried. The screened hybrid is a single point on HSE06's structure. It is r²SCAN with a share of exact exchange that follows the sheet's calculated screening, from 21% at short range to 100% at long range. Spin–orbit coupling is only in the values that name it, which are single points with any moment along the normal. Each listed charge's lowest state in the main cell was tested by our DFT code's search for lower electronic states. A charged cell is corrected to a lone defect by our own form of the dielectric-slab correction (after Komsa and others, Phys. Rev. X 4, 031044), with r²SCAN+rVV10's static polarisabilities and the far atoms' potentials.", "lab_check_and_known_error": "This kind missed its lab check for levels, sites and ionisation energies, and passed it for the type of doping. The levels were measured by tunnelling in Mo and W dichalcogenides on substrates, while these sheets are free, and are themselves uncertain by 0.1 to 0.35 eV. With spin–orbit shifts added, HSE06's one-electron levels missed 21 measured depths by 0.30 eV on average (14% of the gap, against a mark of 10%), mostly by being shallower, and ordered 87% of clearly different pairs rightly. Its charge transition levels missed 12 by 0.29 eV (15%), the screened hybrid's by 0.27 (14%), and both ordered only 55% rightly. HSE06 had the measured type of doping in 24 of 26 cases, and the site, shape or spin in 10 of 14, some of them measured on thicker crystals, and two hosts' ionisation energies missed by 3% on average. Before doubtful measurements were set aside those were 25 of 29, 10 of 15 and, for three hosts, 6%. No formation energy was checked against a measurement. In r²SCAN+rVV10, and mostly in Mo and W dichalcogenides, a cell about twice as large moved formation energies and levels by 0.02 eV on average (under 1% of the mean energy or gap), though a shallow carrier's can move by 0.2. In that functional VASP repeated 49 formation energies to 0.02 eV on average (0.7% of their mean size), and 99 levels to under 0.01 eV (0.3% of the gap). In 59 cases from across this kind, a search with three times the starts found an HSE06 state that was over 0.1 eV lower (4% of a typical gap) at 10 of 195 charges, by up to 0.85 eV, though at none in a Mo or W dichalcogenide.", "definitions": "A defect counts as named while its guests stay near their sites and no other atom leaves its own by most of a bond. Other defects of the same atoms, such as swaps, weren't searched in full. Charge transition levels are thermodynamic, between the lowest shapes and spins found at each charge, and include the weakly screened energy of charging a sheet in vacuum. Of the band gaps, only the screened hybrid's and G₀W₀'s have that energy too, so a level just beyond another method's edge (a negative depth) can be inside a free sheet's gap. The screened hybrid's depths can be a few tenths of an eV too large, as its gap is mostly wider than G₀W₀'s and lacks spin–orbit coupling. A substrate or a dielectric would narrow the gap, and make donors and acceptors shallower. A carrier spreads over the cell if its mean weight on the outer half of the atoms is over 60% of that on all. A charge that is only such a carrier isn't counted, and a method that doesn't hold a charge has no value for its levels. A defect that is positive at mid-gap acts as a donor, and one that is negative as an acceptor, while a neutral one may still be a deep trap. There two charges are given where a level lies within 0.1 eV, and a neutral defect's spread carrier counts as given up. The screening length is 2π times the in-plane polarisability. One-electron levels are Kohn–Sham eigenvalues above that method's valence band, aligned by the far atoms with no charge correction. They're among the ten bands on either side of the last filled one, less those that spread over the cell. Without spin or spin–orbit coupling each holds two electrons. HSE06's solid reservoirs have r²SCAN+rVV10's cells, which are scaled to its own minimum unless they hold layers, chains or molecules. In a limit that is rich in one of the host's elements, the monolayer sets the other's, and no further compound is considered. A method in which the monolayer is unstable against its elements has no such limits. Heights count from the bent sheet, and nearest atoms are in Å from the defect's middle, with z along the normal. Moments are Hirshfeld's. A small v is a vacancy.", "notes": ["The defects' structures include a slight distortion of the whole sheet.", "In HSE06 and r²SCAN+rVV10 neutral Cl_O is metastable, since the same atoms are lower as another defect, which is described at the end. No barrier between them was calculated, and no other neutral value is of that form.", "Cl_O(-2) fits the model of its charge poorly, so its correction is less sure.", "At the charge +2, r²SCAN+rVV10 didn't hold a further hole at the defect, though a run held it with the same atoms as another defect.", "In HSE06 and the screened hybrid the charge -2 isn't listed as stable, since it's the lowest only at Fermi levels where the perfect sheet itself traps carriers, or within 0.05 eV of those."], "host_values": {"lattice_constants_Å": {"HSE06": [3.778], "r²SCAN+rVV10": [3.755], "rev-vdW-DF2": [3.815]}, "bonds_in_HSE06_Å": {"Sn–O": [2.22]}, "band_gap_eV": {"HSE06": 3.99, "screened hybrid": 5.62, "r²SCAN+rVV10": 3.42, "rev-vdW-DF2": 3.05, "r²SCAN+rVV10 with spin–orbit coupling": 3.41, "G₀W₀ from r²SCAN, on HSE06's structure": 5.5}, "valence_band_from_the_vacuum_eV": {"HSE06": -6.1, "screened hybrid": -7.05, "r²SCAN+rVV10": -5.85, "rev-vdW-DF2": -5.58, "r²SCAN+rVV10 with spin–orbit coupling": -5.86}, "static_screening_length_in_r²SCAN+rVV10_Å": 35.6, "carriers_trapped_by_the_perfect_sheet": {"about": "In the same cells and methods, the sheet with no defect was searched for a pair of holes or of electrons that traps itself, from joined atoms and broken bonds, and in HSE06 for a single carrier, from a few distortions. A positive depth means that they are lower trapped than in the band, and a negative one that the state is metastable. No barrier to trapping was calculated, and none of this was checked against a measurement.", "states": [{"carriers": "an electron", "structure_in_HSE06": "Of the host's atoms, these have drawn apart: O–Sn from 2.22 to 3.40 Å (×2). The sheet bends by 0.2 Å across the cell. The largest moment is 0.62 μB, on Sn.", "transition": "(0/-1)", "below_the_conduction_band_eV": {"HSE06": 0.28, "screened hybrid": 0.99}}, {"carriers": "two electrons", "structure_in_HSE06": "Of the host's atoms, these have drawn together: Sn–Sn from 3.78 to 2.96 Å. Of the host's atoms, these have drawn apart: O–Sn from 2.22 to 3.37 Å (×2) and O–Sn from 2.22 to 3.41 Å (×2). The sheet bends by 0.2 Å across the cell.", "transition": "(0/-2)", "below_the_conduction_band_eV": {"HSE06": 0.14, "screened hybrid": 0.84, "r²SCAN+rVV10": -0.21}}, {"carriers": "a hole", "structure_in_HSE06": "No bond is made or broken. The largest moment is 0.52 μB, on Sn.", "transition": "(+1/0)", "above_the_valence_band_eV": {"HSE06": 0.01, "screened hybrid": 0.78}}, {"carriers": "two holes", "structure_in_HSE06": "One O lies 0.25 Å from the sheet's middle plane, with 1 O at 1.45 Å and 2 Sn at 2.18 and 2.20 Å. A site of O is empty, and around it Sn–Sn is 3.74, 3.85, 3.89, 4.02, 4.16 and 4.33 Å, against 3.54 and 3.78 Å in the perfect sheet. Of the host's atoms, these have drawn apart: O–Sn from 2.22 to 2.68 Å and O–Sn from 2.22 to 2.90 Å. The sheet bends by 0.3 Å across the cell.", "transition": "(+2/0)", "above_the_valence_band_eV": {"HSE06": -1.02, "screened hybrid": -0.39, "r²SCAN+rVV10": -1.55}}]}, "formation_energy_eV_per_formula_unit": {"HSE06": -2.35, "r²SCAN+rVV10": -2.63, "rev-vdW-DF2": -2.62}}, "formation_energy_when_neutral_eV": {"caution": "Some of these results are doubtful; see the notes after them.", "from Cl₂ gas and O₂ gas": {"HSE06": 2.72, "r²SCAN+rVV10": 2.89, "rev-vdW-DF2": 2.7}, "on the two limits": "They are lower bounds, since a guest's own compounds with the host's elements may form first, which can raise them by several eV.", "Sn-rich, with Cl from Cl₂ gas": {"HSE06": 0.37, "r²SCAN+rVV10": 0.26, "rev-vdW-DF2": 0.08}, "O-rich, with Cl from Cl₂ gas": {"HSE06": 2.72, "r²SCAN+rVV10": 2.89, "rev-vdW-DF2": 2.7}, "notes_on_the_results": {"caution": ["At the charge 0 the same atoms were 0.4 eV lower as another defect, in HSE06, which isn't counted."]}}, "charge_with_the_Fermi_level_at_mid_gap": {"HSE06": "+1", "screened hybrid": "+1", "r²SCAN+rVV10": "+1 or 0", "rev-vdW-DF2": "+1"}, "charges_stable_within_the_gap": {"HSE06": [1, 0, -1], "screened hybrid": [1, 0, -1]}, "charge_transition_levels": [{"transition": "(+1/0)", "caution": "Some of these results are doubtful; see the notes after them.", "from_the_vacuum_eV": {"HSE06": -3.9, "screened hybrid": -4.01, "r²SCAN+rVV10": -4.06, "rev-vdW-DF2": -3.88, "r²SCAN+rVV10 with spin–orbit coupling": -4.08}, "above_the_valence_band_eV": {"HSE06": 2.2, "screened hybrid": 3.05, "r²SCAN+rVV10": 1.79, "rev-vdW-DF2": 1.71, "r²SCAN+rVV10 with spin–orbit coupling": 1.78}, "below_the_conduction_band_eV": {"HSE06": 1.79, "screened hybrid": 2.57, "r²SCAN+rVV10": 1.62, "rev-vdW-DF2": 1.34, "r²SCAN+rVV10 with spin–orbit coupling": 1.62}, "notes_on_the_results": {"caution": ["At the charge +1 the same atoms were 0.2 eV lower as another defect, in r²SCAN+rVV10's rough search, which isn't counted. At the charge 0 the same atoms were 0.4 eV lower as another defect, in HSE06, which isn't counted."]}}, {"transition": "(0/-1)", "caution": "Some of these results are doubtful; see the notes after them.", "from_the_vacuum_eV": {"HSE06": -3.38, "screened hybrid": -3.47, "r²SCAN+rVV10": -3.36, "rev-vdW-DF2": -3.28, "r²SCAN+rVV10 with spin–orbit coupling": -3.39}, "above_the_valence_band_eV": {"HSE06": 2.72, "screened hybrid": 3.58, "r²SCAN+rVV10": 2.5, "rev-vdW-DF2": 2.3, "r²SCAN+rVV10 with spin–orbit coupling": 2.47}, "below_the_conduction_band_eV": {"HSE06": 1.27, "screened hybrid": 2.04, "r²SCAN+rVV10": 0.92, "rev-vdW-DF2": 0.74, "r²SCAN+rVV10 with spin–orbit coupling": 0.93}, "notes_on_the_results": {"caution": ["At the charge 0 the same atoms were 0.4 eV lower as another defect, in HSE06, which isn't counted. At the charge -1 the same atoms were 0.3 eV lower as another defect, in r²SCAN+rVV10's rough search, which isn't counted."]}}, {"transition": "(-1/-2)", "caution": "Some of these results are doubtful; see the notes after them.", "from_the_vacuum_eV": {"HSE06": -2.32, "screened hybrid": -2.46, "r²SCAN+rVV10": -2.42, "rev-vdW-DF2": -2.26, "r²SCAN+rVV10 with spin–orbit coupling": -2.44}, "above_the_valence_band_eV": {"HSE06": 3.78, "screened hybrid": 4.59, "r²SCAN+rVV10": 3.43, "rev-vdW-DF2": 3.33, "r²SCAN+rVV10 with spin–orbit coupling": 3.42}, "below_the_conduction_band_eV": {"HSE06": 0.21, "screened hybrid": 1.03, "r²SCAN+rVV10": -0.02, "rev-vdW-DF2": -0.28, "r²SCAN+rVV10 with spin–orbit coupling": -0.01}, "notes_on_the_results": {"caution": ["In HSE06 and the screened hybrid the perfect sheet's own level for trapped electrons is deeper than this one or within 0.2 eV of it, so in this step the defect holds them little better, if at all. At the charge -1 the same atoms were 0.3 eV lower as another defect, in r²SCAN+rVV10's rough search, which isn't counted."]}}], "agreement_of_the_methods": "HSE06, r²SCAN+rVV10 and rev-vdW-DF2 agree on the sign of the formation energy from the elements, and span 0.19 eV, or 7% of the largest. HSE06, screened hybrid, r²SCAN+rVV10 and rev-vdW-DF2 agree on its charge at mid-gap, though a level lies close to there. From the vacuum, the 4 functionals' (+1/0) levels span 0.18 eV, or 5% of HSE06's gap. From the vacuum, the 4 functionals' (0/-1) levels span 0.19 eV, or 5% of HSE06's gap. From the vacuum, the 4 functionals' (-1/-2) levels span 0.20 eV, or 5% of HSE06's gap.", "states": [{"charge": 1, "method": "HSE06", "net_spin_μB": 0, "structure": "One Sn lies 0.69 Å outwards and 0.81 Å sideways from a site of Sn, with 2 O at 2.10 Å and 1 Cl at 2.57 Å. From it, that site's other neighbours are 1 O at 3.83 Å. One Cl lies 0.55 Å beyond the sheet's outer plane of atoms, bridging two atoms, with 2 Sn at 2.57 and 2.88 Å. A site of O is empty, and around it Sn–Sn is 3.64, 3.87 and 3.92 Å, against 3.54 and 3.78 Å in the perfect sheet. Those two sites are 2.22 Å apart. Of the host's atoms, these have drawn apart: O–Sn from 2.22 to 2.87 Å. The sheet bends by 0.2 Å across the cell.", "Bader_charges_e": ["Sn +1.33", "Cl -0.70"], "one_electron_levels_in_the_gap_eV": {"HSE06": ["3.16: empty, 72% on Sn, 23% on O", "3.48: empty, 71% on Sn, 24% on O, 5% on Cl", "3.68: empty, 71% on Sn, 25% on O", "3.85: empty, 70% on Sn, 29% on O"], "r²SCAN+rVV10 with spin–orbit coupling": ["2.47 (×2): empty", "2.83 (×2): empty", "3.12 (×2): empty", "3.29 (×2): empty"]}, "charge_correction_eV": 0.77, "nearest_atoms": ["Sn 0.55 -1.36 2.02", "Cl -0.84 0.80 1.90", "O 1.78 -0.69 0.46", "Sn 1.87 1.06 -0.87", "O -0.24 -2.55 0.49", "Sn -1.76 1.30 -0.78", "O 1.70 2.65 0.43", "O -1.55 3.42 0.46", "Sn 0.22 3.58 1.64", "O -2.32 -0.66 -0.41", "Sn 1.82 -2.45 -0.98", "Sn -3.72 -0.78 1.13", "O -3.62 1.62 0.08", "Sn 0.02 -4.66 1.28"]}, {"charge": 0, "method": "HSE06", "net_spin_μB": 1, "structure": "One Sn lies 1.02 Å outwards and 0.93 Å sideways from a site of Sn, with 2 O at 2.03 and 2.14 Å and 1 Cl at 2.59 Å. From it, that site's other neighbours are 1 O at 3.82 Å. One O lies 1.02 Å along the normal and 0.68 Å sideways from a site of O, with 3 Sn at 2.03, 2.10 and 2.16 Å. From it, that site's other neighbours are 1 Sn at 3.54 Å. One Cl lies 0.67 Å beyond the sheet's outer plane of atoms, bridging two atoms, with 2 Sn at 2.59 and 2.88 Å. A site of O is empty, and around it Sn–Sn is 3.57 and 3.91 (×2) Å, against 3.54 and 3.78 Å in the perfect sheet. The sheet bends by 0.2 Å across the cell.", "largest_moments_μB": ["Sn 0.54", "Sn 0.18"], "Bader_charges_e": ["Sn +1.32", "O -1.35", "Cl -0.73"], "one_electron_levels_in_the_gap_eV": {"HSE06": ["1.77: up, filled, 80% on Sn, 17% on O", "3.33: up, empty, 74% on Sn, 24% on O", "3.78: up, empty, 71% on Sn, 26% on O", "3.82: up, empty, 71% on Sn, 25% on O", "3.92: up, empty, 71% on Sn, 28% on O", "3.06: down, empty, 79% on Sn, 18% on O", "3.56: down, empty, 73% on Sn, 25% on O", "3.83: down, empty, 70% on Sn, 25% on O, 5% on Cl", "3.87: down, empty, 71% on Sn, 27% on O"], "r²SCAN+rVV10 with spin–orbit coupling": ["0.09 (×2): filled", "1.52: filled", "2.50: empty", "2.75: empty", "2.96: empty", "3.20: empty", "3.24: empty", "3.28: empty", "3.33 (×2): empty"]}, "nearest_atoms": ["Sn -0.41 1.23 2.34", "O 1.25 0.97 1.20", "Cl -1.20 -1.21 1.91", "Sn 1.16 2.02 -0.62", "Sn -2.31 -1.65 -1.06", "Sn 1.25 -1.66 -1.16", "O -0.99 2.32 0.59", "Sn 3.32 0.39 1.48", "O 2.94 -1.26 0.11", "O 1.11 -3.36 0.13", "O 3.28 2.13 0.07", "O -2.12 -3.68 0.22", "Sn -0.45 -3.96 1.48", "O -2.82 0.29 -0.48", "O 1.23 4.00 0.19", "Sn -0.67 4.41 1.30"], "next_states_found": [{"higher_by_eV": {"HSE06": 0.13}, "net_spin_μB": 1, "structure": "One Sn lies 0.62 Å outwards and 0.94 Å sideways from a site of Sn, with 2 O at 2.20 Å and 1 Sn at 3.32 Å. From it, that site's other neighbours are 1 O at 3.42 Å. One Cl lies 1.80 Å along the normal and 0.85 Å sideways from a site of O, with 2 Sn at 2.68 and 2.76 Å. From it, that site's other neighbours are 1 Sn at 3.93 Å. Those two sites are 2.22 Å apart. Of the host's atoms, these have drawn apart: O–Sn from 2.22 to 2.68 Å. The sheet bends by 0.4 Å across the cell."}, {"higher_by_eV": {"HSE06": 0.18}, "net_spin_μB": 1, "structure": "One Sn lies 1.02 Å outwards and 1.08 Å sideways from a site of Sn, with 1 O at 2.14 Å, 1 Cl at 2.70 Å and 1 Sn at 3.19 Å. From it, that site's other neighbours are 2 O at 3.45 and 3.55 Å. One Cl lies 0.44 Å beyond the sheet's outer plane of atoms, in a hollow, with 3 Sn at 2.70, 2.75 and 2.87 Å. A site of O is empty, and around it Sn–Sn is 3.73, 3.81 and 4.05 Å, against 3.54 and 3.78 Å in the perfect sheet. Those two sites are 2.21 Å apart. The sheet bends by 0.2 Å across the cell."}]}, {"charge": -1, "method": "HSE06", "net_spin_μB": 0, "structure": "One Sn lies 0.99 Å outwards and 1.10 Å sideways from a site of Sn, with 1 O at 2.19 Å, 1 Cl at 2.77 Å and 2 Sn at 3.08 and 3.12 Å. From it, that site's other neighbours are 2 O at 3.37 and 3.49 Å. One Sn lies 0.43 Å outwards and 1.12 Å sideways from a site of Sn, with 2 O at 2.11 and 2.18 Å and 2 Sn at 3.08 and 3.29 Å. From it, that site's other neighbours are 2 O at 3.45 Å. One Cl lies 0.55 Å beyond the sheet's outer plane of atoms, in a hollow, with 3 Sn at 2.74, 2.77 and 2.85 Å. A site of O is empty, and around it Sn–Sn is 3.77, 3.79 and 4.06 Å, against 3.54 and 3.78 Å in the perfect sheet. Of the host's atoms, these have drawn apart: O–Sn from 2.22 to 2.69 Å. The sheet bends by 0.2 Å across the cell.", "Bader_charges_e": ["Sn +0.51", "Sn +0.89", "Cl -0.71"], "one_electron_levels_in_the_gap_eV": {"HSE06": ["0.15: filled, 60% on Sn, 40% on O", "1.63: filled, 83% on Sn, 16% on O", "3.47: empty, 73% on Sn, 20% on O, 7% on Cl", "3.65: empty, 72% on Sn, 23% on O, 5% on Cl", "3.81: empty, 74% on Sn, 25% on O", "3.86: empty, 72% on Sn, 27% on O"], "r²SCAN+rVV10 with spin–orbit coupling": ["0.19 (×2): filled", "1.51 (×2): filled", "2.94 (×2): empty", "3.04 (×2): empty", "3.30 (×2): empty", "3.33 (×2): empty"]}, "charge_correction_eV": 0.67, "nearest_atoms": ["Sn -1.08 -1.49 2.09", "Sn 1.73 -0.38 1.50", "Cl -1.65 1.19 1.71", "O 2.37 -2.05 0.26", "Sn -2.76 1.49 -0.78", "O 0.74 -0.02 -0.33", "O -1.04 -2.31 0.05", "O 0.54 3.26 -0.10", "O 4.82 -0.21 -0.03", "Sn 0.96 1.67 -1.51", "Sn -0.83 3.90 1.39", "O -3.29 -0.47 -0.41", "O -2.73 3.79 0.42", "O 2.85 1.99 -0.74", "Sn -0.88 -4.42 1.02", "Sn 4.47 -2.02 -1.04", "Sn 0.75 -2.03 -1.18"]}, {"charge": -2, "method": "HSE06", "net_spin_μB": 1, "structure": "One Sn lies 0.87 Å beyond the sheet's outer plane of atoms, with 1 O at 2.12 Å and 2 Sn at 2.96 and 3.03 Å. One O lies 0.66 Å along the normal and 0.67 Å sideways from a site of O, with 3 Sn at 2.09 (×2) and 2.11 Å. From it, that site's other neighbours are 1 Sn at 2.91 Å. One Sn lies 0.38 Å outwards and 1.08 Å sideways from a site of Sn, with 2 O at 2.12 and 2.21 Å and 2 Sn at 3.03 and 3.25 Å. From it, that site's other neighbours are 2 O at 3.27 and 3.53 Å. One Cl lies 1.56 Å along the normal and 0.74 Å sideways from a site of O, with 2 Sn at 2.62 and 2.76 Å. From it, that site's other neighbours are 1 Sn at 4.05 Å. A site of Sn is empty, and around it O–O is 2.87 Å, against 2.67 Å in the perfect sheet. Around a taken site of O, Sn–Sn has closed from 3.78 to 3.30 Å. Of the host's atoms, these have drawn apart: O–Sn from 2.22 to 2.69 Å, O–Sn from 2.22 to 2.73 Å, O–Sn from 2.22 to 3.04 Å and O–Sn from 2.22 to 3.17 Å. The sheet bends by 0.3 Å across the cell.", "largest_moments_μB": ["Sn 0.44", "Sn 0.20", "Sn 0.06"], "Bader_charges_e": ["Sn +0.29", "O -1.35", "Sn +0.92", "Cl -0.71"], "one_electron_levels_in_the_gap_eV": {"HSE06": ["0.09: up, filled, 62% on Sn, 38% on O", "0.13: up, filled, 61% on Sn, 39% on O", "1.48: up, filled, 82% on Sn, 17% on O", "1.70: up, filled, 80% on Sn, 17% on O", "3.67: up, empty, 77% on Sn, 21% on O", "3.72: up, empty, 76% on Sn, 21% on O", "3.81: up, empty, 72% on Sn, 24% on O", "0.09: down, filled, 62% on Sn, 38% on O", "0.14: down, filled, 61% on Sn, 39% on O", "1.68: down, filled, 82% on Sn, 17% on O", "2.82: down, empty, 80% on Sn, 17% on O", "3.69: down, empty, 75% on Sn, 23% on O", "3.76: down, empty, 77% on Sn, 21% on O", "3.83: down, empty, 73% on Sn, 24% on O"], "r²SCAN+rVV10 with spin–orbit coupling": ["0.10 (×2): filled", "0.15 (×2): filled", "1.39: filled", "1.54: filled", "1.57: filled", "2.36: empty", "3.12 (×2): empty", "3.27: empty", "3.32 (×2): empty"]}, "charge_correction_eV": 2.79, "nearest_atoms": ["Sn -0.76 -0.89 1.92", "O -0.76 -5.71 -0.74", "Sn 1.85 0.55 1.36", "Cl -1.55 2.29 1.43", "Sn -0.86 -3.81 1.46", "Sn -2.68 2.42 -0.93", "Sn -0.75 -7.05 0.85", "Sn 1.19 -5.11 -1.25", "Sn -2.74 -5.23 -1.33", "O 0.97 1.00 -0.51", "O -0.93 -1.11 -0.19", "O 2.39 -1.18 0.10", "O -2.51 -3.62 0.09", "O 0.82 -3.59 0.17", "O 4.79 0.80 -0.04", "O 0.61 4.34 -0.24", "Sn 1.05 2.75 -1.63", "O -2.82 -7.10 -0.06", "O 1.38 -7.02 -0.09", "Sn -0.80 4.93 1.24", "O -2.67 4.90 0.24", "O -3.28 0.48 -0.63", "O -0.70 -8.86 -0.47", "O 2.92 3.09 -0.85", "Sn 4.53 -1.04 -1.06", "Sn 0.81 -0.95 -1.33", "O -4.52 2.78 0.03"]}], "lowest_neutral_shapes_of_the_search": [{"method": "r²SCAN+rVV10, roughly, in the small cell", "above_the_lowest_eV": 0.0, "net_spin_μB": 1, "structure": "One Sn lies 0.99 Å outwards and 0.86 Å sideways from a site of Sn, with 2 O at 2.03 and 2.14 Å, 1 Cl at 2.58 Å and 1 Sn at 3.31 Å. From it, that site's other neighbours are 1 O at 3.82 Å. One O lies 1.01 Å along the normal and 0.58 Å sideways from a site of O, with 3 Sn at 2.03, 2.11 and 2.17 Å. From it, that site's other neighbours are 3 O at 2.59, 2.68 and 2.96 Å and 1 Sn at 3.48 Å. One Cl lies 0.54 Å beyond the sheet's outer plane of atoms, bridging two atoms, with 2 Sn at 2.58 and 2.85 Å. A site of O is empty, and around it O–Sn is 2.09, 2.11, 2.13, 2.15 and 2.42 Å, against 2.21 Å in the perfect sheet. The sheet bends by 0.2 Å across the cell."}, {"method": "r²SCAN+rVV10, roughly, in the small cell", "above_the_lowest_eV": 0.07, "net_spin_μB": 1, "structure": "One Sn lies 0.58 Å outwards and 0.90 Å sideways from a site of Sn, with 2 O at 2.18 and 2.21 Å, 1 Cl at 2.84 Å and 1 Sn at 3.26 Å. From it, that site's other neighbours are 1 O at 3.32 Å. One Cl lies 1.76 Å along the normal and 0.71 Å sideways from a site of O, with 3 Sn at 2.71, 2.73 and 2.84 Å. From it, that site's other neighbours are 4 O at 2.96, 3.21, 3.29 and 3.33 Å and 1 Sn at 3.86 Å. Those two sites are 2.21 Å apart. The sheet bends by 0.3 Å across the cell."}], "the_same_neutral_atoms_as_another_defect": {"lower_by_eV": {"HSE06": 0.39, "r²SCAN+rVV10": 0.56}, "method": "HSE06", "net_spin_μB": 1, "structure": "One Cl lies 2.24 Å along the normal and 0.09 Å sideways from a site of O, with 2 Sn at 2.68 Å. From it, that site's other neighbours are 2 Sn at 3.66 and 3.74 Å. Around a taken site of O, Sn–Sn has closed from 3.78 to 3.26 Å. The sheet bends by 0.4 Å across the cell."}, "run_times": ["r²SCAN+rVV10 single point in our DFT code (64 atoms): 26 s on 4 vCPUs (AMD EPYC).", "r²SCAN+rVV10 rough relaxations of the search, up to eight in turn, in our DFT code, 16 runs (64 atoms): 181 to 2,046 s each on 4 vCPUs (AMD EPYC, Intel Xeon).", "relaxations with a learned potential, and not DFT (64 atoms): 16 s on one shared H100.", "relaxations with the learned potential PET-MAD, and not DFT (64 atoms): 175 s on 16 vCPUs (AMD EPYC).", "r²SCAN+rVV10 single point in our DFT code, 6 runs (100 atoms): 32 to 107 s each on 16 vCPUs (AMD EPYC, Intel Xeon).", "r²SCAN+rVV10 relaxation in our DFT code, 12 runs (100 atoms): 53 to 1,262 s each on 16 vCPUs (AMD EPYC, Intel Xeon).", "HSE06 single point in our DFT code (100 atoms): 16 s on one H200.", "HSE06 relaxation in our DFT code, 15 runs (100 atoms): 12 to 69 s each on one H200.", "HSE06 relaxation in our DFT code (100 atoms): 466 s on 16 vCPUs (AMD EPYC).", "r²SCAN+rVV10 search for a lower electronic state in our DFT code, 6 runs (100 atoms): 105 to 312 s each on 16 vCPUs (AMD EPYC, Intel Xeon).", "HSE06 search for a lower electronic state in our DFT code, 5 runs (100 atoms): 28 to 42 s each on one H200.", "screened hybrid single point in our DFT code (100 atoms): 31 s on one H200.", "screened hybrid single point with a search for a lower electronic state in our DFT code, 4 runs (100 atoms): 36 to 101 s each on one H200.", "rev-vdW-DF2 single point in our DFT code (100 atoms): 28 s on 16 vCPUs (AMD EPYC).", "rev-vdW-DF2 relaxation with a search for a lower electronic state in our DFT code, 4 runs (100 atoms): 80 to 205 s each on 16 vCPUs (AMD EPYC, Intel Xeon).", "r²SCAN+rVV10 spin–orbit single point in our DFT code (100 atoms): 14 s on one H100.", "r²SCAN+rVV10 spin–orbit single point with a search for a lower electronic state in our DFT code, 4 runs (100 atoms): 10 to 29 s each on one H200."]}